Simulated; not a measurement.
{"formula": "SrO2", "space_group": "C2/c", "property": "Seebeck coefficient against doping and temperature", "of": {"carriers": "holes"}, "method": {"name": "Boltzmann equation at a constant relaxation time, on r²SCAN's bands with spin–orbit coupling", "program": "The DFT code and BoltzTraP2 26.3.1", "known_error": "In our only tests with gaps over 1 eV in r²SCAN, on three oxides and TiCoSb, whose gaps reach 2.2 eV, it fell short of all 14 measured coefficients, typically by a third."}, "notes": ["BoltzTraP2 interpolated the bands from 547 k-points that symmetry leaves distinct, and misses further points near the edges by about 1 meV.", "Each mass is that of one parabolic band with as many holes and the same conductivity or Seebeck coefficient.", "The values without an axis are for grains of all orientations side by side. In so low a symmetry the axes are the conductivity's principal ones, which are found anew at each doping and temperature.", "While one sign of carrier conducts, the coefficient depends on how the relaxation time changes with energy, and not on its length. The second set of values has scattering in proportion to the density of states, which in doped crystals missed measurements by more, nearly always falling short, and sometimes had the wrong sign.", "Doping only moves the Fermi level in the static crystal's bands, which is crude at 10²¹ per cm³. Phonon drag and polarons are left out, and whether the crystal can be so doped or so heated isn't calculated.", "The remaining notes are on the crystal's structure and ground state.", "The gap in r²SCAN is typically 20 to 30% too narrow, by our tests."], "caution": "Some of these results are doubtful; see the notes after them.", "structure": {"cell": {"a": 7.241, "b": 3.811, "c": 7.443, "beta": 118.89}, "sites": [["Sr", "4e", 0, 0.1621, 0.25], ["O", "8f", 0.2347, 0.1639, 0.082]], "relaxed_in": "r²SCAN", "starting_structure": "a calculated one from the Open Quantum Materials Database"}, "values": {"net_doping_per_cm3": [1e+18, 1e+19, 1e+20, 1e+21], "seebeck_coefficient_microvolt_per_K": {"300 K": [796, 598, 401, 212], "600 K": [868, 670, 471, 274], "900 K": [903, 705, 506, 308]}, "seebeck_coefficient_with_scattering_by_density_of_states_microvolt_per_K": {"300 K": [666, 468, 276, 122], "600 K": [803, 604, 407, 219], "900 K": [866, 668, 470, 276]}, "seebeck_coefficient_by_axis_microvolt_per_K": {"best conducting": {"300 K": [792, 594, 397, 206], "600 K": [856, 658, 460, 262], "900 K": [889, 690, 492, 294]}, "second": {"300 K": [823, 625, 428, 240], "600 K": [900, 702, 503, 306], "900 K": [928, 730, 531, 332]}, "third": {"300 K": [785, 587, 391, 209], "600 K": [880, 682, 484, 289], "900 K": [927, 728, 530, 333]}}, "conductivity_over_relaxation_time_1e18_per_ohm_m_s": {"300 K": [0.0073, 0.073, 0.73, 6.7], "600 K": [0.0051, 0.051, 0.51, 4.9], "900 K": [0.004, 0.04, 0.4, 3.9]}, "conductivity_over_relaxation_time_by_axis_1e18_per_ohm_m_s": {"best conducting": {"300 K": [0.016, 0.16, 1.5, 14], "600 K": [0.01, 0.1, 1.0, 9.7], "900 K": [0.0075, 0.075, 0.74, 7.2]}, "second": {"300 K": [0.0032, 0.032, 0.32, 3.1], "600 K": [0.0029, 0.029, 0.29, 2.9], "900 K": [0.0026, 0.026, 0.26, 2.5]}, "third": {"300 K": [0.0032, 0.032, 0.31, 2.7], "600 K": [0.0022, 0.022, 0.22, 2.1], "900 K": [0.0019, 0.019, 0.19, 1.8]}}, "fermi_level_below_the_valence_band_top_eV": {"300 K": [-0.16, -0.1, -0.04, 0.02], "600 K": [-0.4, -0.28, -0.16, -0.04], "900 K": [-0.66, -0.48, -0.3, -0.12]}, "conductivity_mass_in_electron_masses": {"300 K": [3.8, 3.8, 3.9, 4.2], "600 K": [5.5, 5.5, 5.5, 5.7], "900 K": [7.1, 7.1, 7.1, 7.3]}, "seebeck_mass_in_electron_masses": {"300 K": [10, 10, 10, 11], "600 K": [9.1, 9.1, 9.1, 8.9], "900 K": [7.9, 8.0, 7.9, 7.8]}, "highest_power_factor_over_relaxation_time_1e10_W_per_m_K2_s": {"300 K": 30, "600 K": 37, "900 K": 37}, "doping_at_that_power_factor_per_cm3": {"300 K": 1e+21, "600 K": 1e+21, "900 K": 1e+21}, "seebeck_coefficient_at_that_power_factor_microvolt_per_K": {"300 K": 212, "600 K": 274, "900 K": 308}, "gap_of_these_bands_eV": 3.59}, "ground_state": {"method": "r²SCAN", "program": "dft", "energy_above_hull_meV_per_atom": 6, "magnetic_order": "none"}, "notes_on_the_results": {"notes": ["The bands have a gap of 3.59 eV, against a gap of 3.59 eV without spin–orbit coupling.", "Within 0.3 eV of their top, the valence bands have maxima at the zone-boundary point k = (1, 0, 0) (one valley), at the zone-boundary point k = (0.5, 0.5, −0.5) (2 valleys, 0.04 eV lower), at a point near k = (0, 0.52, 0.5) (2 valleys, 0.10 eV lower), at the zone-boundary point k = (1, 0, 0) (one valley, 0.18 eV lower) and further off at other points. Here k is in the reciprocal axes of the conventional cell. Valleys with a barrier of under 15 meV between them count as one.", "The highest power factor is sought among the dopings of 10¹⁷ to 10²¹ per cm³ that give the coefficient the carriers' own sign, and leave the Fermi level within 0.5 eV of the gap. At 300, 600 and 900 K it is still rising at one of those limits.", "The remaining notes are on the crystal's structure and ground state.", "The crystal lies 6 meV per atom above another structure of this formula, one from OQMD in space group C2/c too but with its atoms arranged differently."]}, "run_times": {"this_property": ["r²SCAN+SOC single point with band energies, 3 runs (6 atoms, 108 k-points): from 6 s (bands at 128 k-points) to 11 s (bands at 277 k-points) on 16 vCPUs (AMD EPYC), summing to 25 s.", "BoltzTraP2, band interpolation and Boltzmann transport (6 atoms, 6 bands, 547 irreducible k-points): 10 s on 4 vCPUs (AMD EPYC).", "BoltzTraP2, band interpolation and search for valleys (6 atoms, 6 bands, 547 irreducible k-points): 7 s on 4 vCPUs (AMD EPYC).", "Together these used 7.8 vCPU-minutes."]}}